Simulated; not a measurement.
{"formula": "BaMgSe2", "space_group": "Cmcm", "property": "Seebeck coefficient against doping and temperature", "of": {"carriers": "electrons"}, "method": {"name": "Boltzmann equation at a constant relaxation time, on r²SCAN's bands with spin–orbit coupling and without rVV10", "program": "The DFT code and BoltzTraP2 26.3.1", "known_error": "In our only tests with gaps over 1 eV in r²SCAN, on three oxides and TiCoSb, whose gaps reach 2.2 eV, it fell short of all 14 measured coefficients, typically by a third."}, "notes": ["BoltzTraP2 interpolated the bands from 249 k-points that symmetry leaves distinct, and misses further points near the edges by about 1 meV.", "Each mass is that of one parabolic band with as many electrons and the same conductivity or Seebeck coefficient.", "The values without an axis are for grains of all orientations side by side.", "While one sign of carrier conducts, the coefficient depends on how the relaxation time changes with energy, and not on its length. The second set of values has scattering in proportion to the density of states, which in doped crystals missed measurements by more, nearly always falling short, and sometimes had the wrong sign.", "The highest power factor is sought among the dopings of 10¹⁷ to 10²¹ per cm³ that give the coefficient the carriers' own sign, and leave the Fermi level within 0.5 eV of the gap.", "Doping only moves the Fermi level in the static crystal's bands, which is crude at 10²¹ per cm³. Phonon drag and polarons are left out, and whether the crystal can be so doped or so heated isn't calculated.", "The remaining notes are on the crystal's structure and ground state.", "The gap in r²SCAN+rVV10 is typically 20 to 30% too narrow, by our tests."], "caution": "Some of these results are doubtful; see the notes after them.", "structure": {"cell": {"a": 4.306, "b": 14.663, "c": 7.44}, "sites": [["Ba", "4c", 0, 0.3818, 0.25], ["Mg", "4c", 0, 0.1177, 0.25], ["Se", "4a", 0, 0, 0], ["Se", "4c", 0, 0.7117, 0.25]], "relaxed_in": "r²SCAN+rVV10", "starting_structure": "a calculated one, made by putting other elements into a structure from the Materials Project or the Crystallography Open Database and relaxing it with the learned potential PET-OMat"}, "values": {"net_doping_per_cm3": [1e+18, 1e+19, 1e+20, 1e+21], "seebeck_coefficient_microvolt_per_K": {"300 K": [-399, -209, -67, null], "600 K": [-490, -295, -122, null], "900 K": [-544, -348, -165, null]}, "seebeck_coefficient_with_scattering_by_density_of_states_microvolt_per_K": {"300 K": [-349, -166, -42, null], "600 K": [-440, -246, -84, null], "900 K": [-492, -296, -118, null]}, "seebeck_coefficient_by_axis_microvolt_per_K": {"a": {"300 K": [-400, -210, -68, null], "600 K": [-492, -297, -124, null], "900 K": [-548, -351, -169, null]}, "b": {"300 K": [-399, -208, -66, null], "600 K": [-489, -294, -121, null], "900 K": [-543, -346, -162, null]}, "c": {"300 K": [-398, -208, -65, null], "600 K": [-487, -292, -118, null], "900 K": [-539, -342, -158, null]}}, "conductivity_over_relaxation_time_1e18_per_ohm_m_s": {"300 K": [0.06, 0.6, 5.7, null], "600 K": [0.058, 0.58, 5.6, null], "900 K": [0.057, 0.56, 5.5, null]}, "conductivity_over_relaxation_time_by_axis_1e18_per_ohm_m_s": {"a": {"300 K": [0.084, 0.84, 8.1, null], "600 K": [0.082, 0.82, 8.0, null], "900 K": [0.08, 0.8, 7.9, null]}, "b": {"300 K": [0.058, 0.58, 5.5, null], "600 K": [0.056, 0.56, 5.3, null], "900 K": [0.054, 0.54, 5.2, null]}, "c": {"300 K": [0.039, 0.39, 3.6, null], "600 K": [0.037, 0.37, 3.5, null], "900 K": [0.035, 0.35, 3.4, null]}}, "fermi_level_above_the_conduction_band_bottom_eV": {"300 K": [-0.05, 0.02, 0.16, null], "600 K": [-0.16, -0.04, 0.14, null], "900 K": [-0.3, -0.11, 0.11, null]}, "conductivity_mass_in_electron_masses": {"300 K": [0.47, 0.47, 0.49, null], "600 K": [0.48, 0.48, 0.5, null], "900 K": [0.5, 0.5, 0.52, null]}, "seebeck_mass_in_electron_masses": {"300 K": [0.48, 0.48, 0.49, null], "600 K": [0.49, 0.49, 0.5, null], "900 K": [0.5, 0.5, 0.5, null]}, "highest_power_factor_over_relaxation_time_1e10_W_per_m_K2_s": {"300 K": 3.0, "600 K": 8.4, "900 K": 15}, "doping_at_that_power_factor_per_cm3": {"300 K": 3e+19, "600 K": 9e+19, "900 K": 2e+20}, "seebeck_coefficient_at_that_power_factor_microvolt_per_K": {"300 K": -132, "600 K": -132, "900 K": -134}, "gap_of_these_bands_eV": 2.32}, "ground_state": {"method": "r²SCAN+rVV10", "program": "dft", "energy_above_hull_meV_per_atom": 28, "magnetic_order": "none"}, "notes_on_the_results": {"notes": ["The bands have a gap of 2.32 eV, against a gap of 2.37 eV without spin–orbit coupling.", "Within 0.3 eV of their bottom, the conduction bands have minima at the zone-boundary point k = (0, 1, 0) (one valley). Here k is in the reciprocal axes of the conventional cell. Valleys with a barrier of under 15 meV between them count as one.", "A null Seebeck coefficient at one doping is where the Fermi level would lie over 0.5 eV beyond the gap, which wasn't calculated."]}, "run_times": {"this_property": ["r²SCAN single point, 2 runs (8 atoms): 9 s (48 k-points) and 11 s (160 k-points) on 4 vCPUs (AMD EPYC).", "r²SCAN single point with band energies, 2 runs (8 atoms, 48 k-points): 9 s (bands at 8 k-points) and 20 s (bands at 71 k-points) on 4 vCPUs (AMD EPYC).", "r²SCAN+SOC single point with band energies, 3 runs (8 atoms, 48 k-points): from 11 s (bands at 37 k-points) to 34 s (bands at 132 k-points) on 16 vCPUs, summing to 60 s.", "BoltzTraP2, band interpolation and Boltzmann transport (8 atoms, 8 bands, 249 irreducible k-points): 4 s on 4 vCPUs (AMD EPYC).", "BoltzTraP2, band interpolation and search for valleys (8 atoms, 8 bands, 249 irreducible k-points): 2 s on 4 vCPUs (AMD EPYC).", "Together these used 20 vCPU-minutes."]}}